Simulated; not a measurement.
{"formula": "Tl3AlS3", "space_group": "P2_1/c", "property": "relaxed structure and formation energy", "method": {"name": "r²SCAN+rVV10", "program": "our DFT code"}, "notes": ["The values with spin–orbit coupling rest on a further run, with no atom moved. All the others leave it out. In our tests on six compounds, our DFT code and VASP differed by 0.01 eV per atom on average in the coupling's effect on the formation energy.", "The hull is built from a list of measured and predicted phases of these elements, in the same method. Most of those were relaxed by a learned potential and then loosely by DFT, which in a few left the potential's cell as it was.", "Without spin–orbit coupling, which lowers free atoms of Tl, Pb, Bi and Po, the cohesive energy is too high.", "A label such as Tl1 counts that element's sites, in the structure's order.", "The formation energy is relative to hcp Tl, fcc Al and orthorhombic S₈.", "Our list of phases has no other structure of this formula, so none was compared.", "The gap in r²SCAN+rVV10 is typically 20 to 30% too narrow, by our tests.", "With spin–orbit coupling a gap in r²SCAN+rVV10 is usually too narrow, so it needn't be nearer the real one than the gap without."], "structure": {"cell": {"a": 7.471, "b": 12.855, "c": 9.724, "beta": 126.97}, "sites": [["Tl", "4e", 0.0748, 0.1688, 0.4232], ["Tl", "4e", 0.3926, 0.5916, 0.129], ["Tl", "4e", 0.4272, 0.6476, 0.5227], ["Al", "4e", 0.0771, 0.5514, 0.6642], ["S", "4e", 0.0991, 0.1186, 0.1046], ["S", "4e", 0.1148, 0.0586, 0.7299], ["S", "4e", 0.4249, 0.6186, 0.8333]], "relaxed_in": "r²SCAN+rVV10", "before_relaxation": {"source": "a calculated one from the Alexandria database", "space_group": "P2_1/c", "cell": {"a": 7.61, "b": 13.404, "c": 9.912, "beta": 127.13}, "sites": [["Tl", "4e", 0.0818, 0.1594, 0.4472], ["Tl", "4e", 0.4086, 0.59, 0.1296], ["Tl", "4e", 0.4095, 0.6436, 0.517], ["Al", "4e", 0.0707, 0.5485, 0.6613], ["S", "4e", 0.0953, 0.1157, 0.1023], ["S", "4e", 0.1284, 0.0497, 0.7415], ["S", "4e", 0.4138, 0.6149, 0.8291]]}}, "values": {"formation_energy_eV_per_atom": -0.755, "energy_above_hull_meV_per_atom": 22, "cohesive_energy_eV_per_atom": 3.62, "band_gap_eV": 1.9, "gap_is_direct": true, "least_direct_gap_eV": 1.9, "density_g_per_cm3": 6.56, "volume_Å3_per_atom": 26.65, "magnetic_order": "none", "formation_energy_with_spin_orbit_eV_per_atom": -0.695, "band_gap_with_spin_orbit_eV": 1.75, "least_direct_gap_with_spin_orbit_eV": 1.75, "dimensions_of_bonding": 3, "is_polar": false, "nearest_neighbours_Å": {"Al–S": 2.21, "Tl–S": 2.95}, "neighbours": {"Tl1": "5 S at 3.06 to 3.27 Å and 2 Tl at 3.36 and 3.66 Å", "Tl2": "5 S at 2.95 to 3.38 Å, 3 Tl (1 at 3.36, 1 at 3.56 and 1 at 3.75 Å) and 2 Al at 3.67 and 3.68 Å", "Tl3": "5 S at 2.98 to 3.55 Å and 3 Tl (1 at 3.56, 1 at 3.66 and 1 at 3.75 Å)", "Al": "4 S at 2.21 to 2.29 Å [AlS₄ tetrahedron, angles 99 to 115°]", "S1": "2 Al at 2.27 and 2.29 Å (81° apart) and 4 Tl at 3.07 to 3.36 Å", "S2": "1 Al at 2.21 Å and 6 Tl at 2.98 to 3.55 Å", "S3": "1 Al at 2.25 Å and 5 Tl (4 at 2.95 to 3.06 and 1 at 3.52 Å)"}, "shortest_distances_of_other_pairs_Å": {"Al–Al": 2.97}, "lowest_mixture_of_other_formulas": [{"formula": "TlAlS2", "space_group": "C2/c", "share_of_atoms": 0.571, "formation_energy_eV_per_atom": -1.045, "structure_is_from": "the Materials Project"}, {"formula": "Tl2S", "space_group": "P3", "share_of_atoms": 0.429, "formation_energy_eV_per_atom": -0.418, "structure_is_from": "the Materials Project"}], "energy_above_that_mixture_meV_per_atom": 22}, "notes_on_the_results": {"notes": ["DFT reaches this structure both by itself and after a learned potential has taken the relaxation's first steps. No distortion of lower symmetry was looked for, except any that an order of spins or orbitals brings, so the crystal may be unstable against one.", "Through its 5 S, Tl1 shares a face with 1 Tl, edges with 5 Tl and 1 Al, and corners with 7 Tl (Tl–S–Tl 78 to 138°) and 5 Al. Through its 5 S, Tl2 shares a face with 1 Tl, edges with 5 Tl and 2 Al, and corners with 8 Tl (Tl–S–Tl 65 to 177°) and 2 Al. Through its 5 S, Tl3 shares edges with 4 Tl and 2 Al, and corners with 13 Tl (Tl–S–Tl 65 to 177°) and 2 Al. Through its 4 S, Al shares edges with 5 Tl and 1 Al, and corners with 9 Tl.", "No moments survive from a start with parallel spins.", "The band gap is direct, at Γ."], "on_the_method": {"known_error": "On compounds with a large volume per atom in our tests, it missed measured formation enthalpies by 0.06 eV per atom and volumes by 1.7% on average. Its competing phases and elements may have used any of our builds. Put on one zero, their energies agreed within 0.13 meV per atom in nine of ten, but about one magnetic run in fifty ended in another state."}}, "run_times": {"relaxation_and_ground_state": ["The learned potential PET-MAD, first guess at the structure, which DFT may not use (28 atoms): 16 s on 4 vCPUs (AMD EPYC).", "Our DFT code, r²SCAN+rVV10 single point, 2 runs (28 atoms, 12 k-points, spin-polarised): 8 to 15 s each on 16 vCPUs.", "Our DFT code, r²SCAN+rVV10 single point (28 atoms, 8 k-points): 14 s on 4 vCPUs (Intel Xeon).", "Our DFT code, r²SCAN+rVV10 relaxation, 4 runs (28 atoms): from 8 s (8 k-points, 6 steps) to 26 s (60 k-points, 2 steps) on 16 vCPUs, summing to 69 s.", "Our DFT code, r²SCAN+rVV10 single point with band energies, 2 runs (28 atoms, 12 k-points): 5 s (bands at 5 k-points) and 37 s (bands at 68 k-points) on 16 vCPUs (Intel Xeon).", "Our DFT code, r²SCAN+rVV10+SOC single point with band energies, 2 runs (28 atoms, 8 k-points): 27 s (bands at 11 k-points) and 39 s (with a search for the band edges over many further k-points) on 16 vCPUs (Intel Xeon).", "Together these used 55 vCPU-minutes."]}}